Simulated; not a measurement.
{"title": "HCl adding across the Si–N back bond (to *NH) of (*N)₂(*NH)SiCl, with H₂O as the proton's relay, on β-Si₃N₄(0001) with 6.0 Cl and 6.0 NH per nm²", "sort": "addition across a back bond", "process": "chemical etching, by neutral molecules or atoms in a vacuum, with no ions, light or solvent", "equation": "(*N)₂(*NH)SiCl + HCl(g) + H₂O(g) → (*N)₂SiCl₂···*NH₂ + H₂O(g)", "notation": "A star marks an atom that is bound to the rest of the solid, a dot a dangling bond, and (g) one molecule or atom in the gas.", "surface": "β-Si₃N₄(0001) with 6.0 Cl and 6.0 NH per nm².", "molecules": ["HCl, hydrogen chloride", "H₂O, water"], "series": [{"series": "A molecule breaks one of a surface atom's bonds (the proton's relay: H₂O; the surface: β-Si₃N₄(0001) with 6.0 Cl and 6.0 NH per nm²; the site: 1; the bond: to *NH (a back bond); the atom's end groups: Cl; the atom's bonds to the solid: 3)", "what_changes": "the etchant", "here": "HCl"}, {"series": "A molecule breaks one of a surface atom's bonds (the etchant: HCl; the surface: β-Si₃N₄(0001) with 6.0 Cl and 6.0 NH per nm²; the site: 1; the bond: to *NH (a back bond); the atom's end groups: Cl; the atom's bonds to the solid: 3)", "what_changes": "the proton's relay", "here": "H₂O"}, {"series": "A molecule breaks one of a surface atom's bonds (the etchant: HCl; the proton's relay: H₂O; the surface: β-Si₃N₄(0001) with 6.0 Cl and 6.0 NH per nm²; the site: 1; the atom's end groups: Cl; the atom's bonds to the solid: 3; the kind of bond: one to the solid)", "what_changes": "the bond", "here": "to *NH (a back bond)"}, {"series": "A molecule breaks one of a surface atom's bonds (the etchant: HCl; the proton's relay: H₂O; the atom's end groups: Cl; the atom's bonds to the solid: 3; the kind of bond: one to the solid)", "what_changes": "the surface and its site, and where an atom has unlike bonds the one that breaks", "here": "β-Si₃N₄(0001) with 6.0 Cl and 6.0 NH per nm²; site 1; (*N)₂(*NH)SiCl; bond to *NH (a back bond)"}, {"series": "A molecule breaks one of a surface atom's bonds (the etchant: HCl; the proton's relay: H₂O; the surface: β-Si₃N₄(0001) with 6.0 Cl and 6.0 NH per nm²; the site: 1; the atom's end groups at first: Cl; the kind of bond: one to the solid; the earlier steps' gas: HCl)", "what_changes": "the number of earlier steps on that atom, and where an atom has unlike bonds the one that breaks", "here": "0, (*N)₂(*NH)SiCl, bond to *NH (a back bond)"}, {"series": "A molecule breaks one of a surface atom's bonds (the etchant: HX; the proton's relay: H₂O; the surface: β-Si₃N₄(0001) with 6.0 X and 6.0 NH per nm²; the site: 1; the bond: to *NH (a back bond); the atom's end groups: X; the atom's bonds to the solid: 3)", "what_changes": "the halogen X", "here": "Cl"}], "method": {"slab": "The slab was cut from the bulk crystal, with five atomic planes. Its lowest layers are held at the bulk's places, and their cut bonds are capped with H. Its top was annealed with the learned potential PET-MAD-S 1.6, and r²SCAN+rVV10 then chose among several forms. For this record DFT relaxed all but the 60 held atoms of the slab's 141 (Si₄₅N₆₀H₂₇Cl₉), in a periodic cell of 13.16 by 13.16 Å at 120° (1.50 nm²) that is 27.5 Å high. The cell's sides and the held atoms' places were set beforehand, with our DFT code, another plane-wave PAW code.", "dft": "Plane-wave PAW DFT in VASP 6.6.1, with a cutoff of 500 eV, the Γ point alone, Gaussian smearing of 0.01 eV and a dipole correction. Each gas is one molecule in a box, at the same cutoff. The PAW datasets are VASP's Cl_h, H_GW, N_GW_new, O_GW_new and Si, whose projectors are applied in real space on slabs. Structures were converged on r²SCAN+rVV10's own forces, to 0.03 eV/Å unless a doubt says otherwise, by our optimiser, in which a learned potential only chooses the next point. Each energy is then a single point from a fresh start, with its total moment held at a whole number. Where a closed shell on a slab had orbitals that polarise easily, or a narrow gap, a start with opposed moments was tried too, and a triplet if that won, if the gap was narrow or, in r²SCAN+rVV10, if one atom had filled and empty levels close together. A molecule with a small gap was tried at other total moments. Other methods began from r²SCAN+rVV10's moments, and on a slab kept an open shell's total. The lowest state is given, and that search can miss a lower one. The values in HSE06-D3(BJ), rev-vdW-DF2 and RPBE are such single points on r²SCAN+rVV10's structures, and not those methods' own minima or saddles. RPBE has no dispersion term, so can put a state that dispersion binds, as it does a large adsorbed molecule, far too high. Short launches in RPBE start each run, seed its spins, and print the charges of r²SCAN+rVV10's orbitals, which they then hold still. Their energies and forces, of which VASP can warn, aren't used. HSE06's exact exchange is on VASP's coarser grid (PRECFOCK = Fast), which by an estimate puts about 1% of such cases off by 0.02 to 0.05 eV, or over 10% of a small value.", "search": "Paths were searched with the potential PET-MAD (PET-MAD-S 1.6, learned from r²SCAN without spin), with D3(BJ) added. From 1 choice of reacting atoms it relaxed 177 poses with the bonds half made, tried to climb from 6 of them to saddles, and drove the bonds from 16 other starts, and found 5 paths, repeats included. 4 of the lowest paths were then tried in DFT. The record gives one that runs downhill from the gas if there is one, and otherwise the lowest, preferring those without side reactions. Each saddle has a negative curvature in DFT, and was followed down on both sides. A lower path, or another reaction altogether, may exist. Any barrier between the gas and the path's start wasn't searched for in DFT. Beside those counts, a second search from 25 new starts, with another learned potential, offered DFT two further paths. The lowest product was also sought by a second search, from new starts. Adsorbed forms were then sought again, by 236 relaxations on PET-MAD, this time also keeping those in which a proton passes to a base. DFT relaxed none of the new forms.", "clusters": "A value “on a cluster” is the slab's in HSE06-D3(BJ), plus the named method's less HSE06-D3(BJ)'s on H11Cl2N3OSi2, which is cut from each structure around the reacting atoms, with H on its 7 cut bonds. A gas is its own cluster. Those runs are PySCF's, all-electron and scalar-relativistic (X2C), with density fitting and no counterpoise correction. The functionals are in x2c-TZVPPall with added diffuse functions, and the VV10 and rVV10 terms are evaluated on densities that were converged without them. CCSD(T) is on restricted Hartree–Fock orbitals in x2c-TZVPPall, with a frozen core, and without the empty natural orbitals that MP2 and HSE06 hardly fill. MP2 adds those orbitals and the step to x2c-QZVPPall with diffuse functions, without extrapolating. Whatever the cluster leaves out, such as most of a molecule's binding by dispersion, stays the hybrid's. As a test of the cut, the change from r²SCAN+rVV10 to HSE06-D3(BJ) in the barrier differs by 0.03 eV between cluster and slab, or 2% of that value. In six steps of deposition, ωB97M-V's values on a cluster lay a mean 0.07 eV (6%) from its values on the whole slab in our DFT code, mostly binding more, and 0.19 eV (25%) for one adsorption.", "zero_point_terms": "They are harmonic, from the vibrations of 12 atoms at and around the reacting bonds, with all the others held. DFT's are from central differences of 0.03 Å, which soften the turning of an X–H, so that a free H₂'s or HF's reads up to about 200i cm⁻¹. "}, "known_errors": ["Where 17 saddles from the same search were set against experiments, mostly for small molecules on silicon and metals, r²SCAN+rVV10's energy from the gas was off by 0.38 eV on average (70% of their mean size), and too low in 16. Against seven measured activation energies of eliminations from silanes, halodisilanes and germanes in the gas, r²SCAN+rVV10 with zero-point terms was off by 0.18 eV on average (8%), and missed our mark on the changes between like reactions (0.28 eV off, or about 100% of their mean size). On those molecules ωB97M-V (7%) and CCSD(T) (5%) met our marks. The highest step of one atom's removal didn't predict the measured activation energies of eight whole etches of Si and SiO₂, and missed our mark. Three of those, all by halogens or their atoms, had a stage for which no path to a stable product was found, and the other five were off by 0.8 eV on average (about 80%). These checks, and any counts of repeated searches, are from calculations in our DFT code, another code. The quickest 26 of 28 steps that were searched afresh in both codes had the same sort of outcome, though in one a search found only a part of the path. Their r²SCAN+rVV10 barriers and other energies differed by a mean 0.018 eV (under 2%), and by at most 0.05 eV but for two reaction energies (0.13 and 0.28 eV), whose searches probably found different products. The other 2 weren't compared.", "In a random 44 steps with a whole barrier, a harder search from another seed moved that by a mean 0.04 eV (3%), and lowered no highest saddle by over 0.05 eV, but in two it found only a barrier 0.3 or 0.5 eV (5 or 48%) higher. Of eight with a partial or stray path, it lowered one by 1.05 eV (75% of those barriers' mean). Of 11 with no barrier, it gave a saddle in one. ", "Energies are electronic ones, extrapolated to no smearing, with no zero-point, thermal or entropy terms and no spin–orbit coupling. They hold for this slab and coverage, and the slab's size wasn't varied for this case.", "A lower adsorbed form may still lie nearby. "], "doubts": ["Some of these results are doubtful; see the notes after them."], "reacting_bonds": {"mechanism_searched": "The reacting Si atom gains Cl, and its N gains H. The proton goes by way of H₂O, which takes it and gives up one of its own. The learned potential found no product in which those two stay apart, so they may keep a dative bond (···).", "site_and_mechanism": "by a relay", "bonds_to_form": ["Si85–Cl142", "O144–H143", "N99–H145"], "bonds_to_break": ["Cl142–H143", "O144–H145"], "bonds_free_to_break_or_stay": ["Si85–N99"]}, "outcome": "Two saddles were found on the path. The step's largest rise is from the adsorbed complex to the products apart.", "values": [{"quantity": "barrier", "definition": "The energy of saddle 2 less that of the adsorbed complex. It's the path's largest rise from a minimum to a later saddle. The path itself starts 0.10 eV above the latter, and no barrier between those two was calculated.", "eV": {"r²SCAN+rVV10": 2.02, "CCSD(T) on a cluster": 2.2, "HSE06-D3(BJ)": 2.12, "rev-vdW-DF2": 1.97, "RPBE": 3.03, "ωB97M-V on a cluster": 2.08}, "agreement": "The slab's 3 methods with dispersion span 0.15 eV, or 7% of r²SCAN+rVV10's value.", "zero_point_term_to_add_eV": {"r²SCAN+rVV10": 0.15}}, {"quantity": "saddle's energy from the gas", "definition": "The energy of saddle 2 less that of the reactants apart. It's negative where the saddle lies below the gas's level.", "eV": {"r²SCAN+rVV10": 1.41, "CCSD(T) on a cluster": 1.71, "HSE06-D3(BJ)": 1.53, "rev-vdW-DF2": 1.41, "RPBE": 2.93, "ωB97M-V on a cluster": 1.55}, "agreement": "The slab's 3 methods with dispersion agree on the sign, and span 0.12 eV, or 9% of r²SCAN+rVV10's value. RPBE, without dispersion, has the same sign as r²SCAN+rVV10.", "zero_point_term_to_add_eV": {"r²SCAN+rVV10": 0.27}}, {"quantity": "reverse barrier", "definition": "The energy of saddle 1 less that of intermediate 2. It's the largest such rise on the way back from the path's end.", "eV": {"r²SCAN+rVV10": 0.48, "CCSD(T) on a cluster": 0.57, "HSE06-D3(BJ)": 0.46, "rev-vdW-DF2": 0.45, "RPBE": 0.48, "ωB97M-V on a cluster": 0.55}, "agreement": "The slab's 3 methods with dispersion span 0.03 eV, or 6% of r²SCAN+rVV10's value.", "zero_point_term_to_add_eV": {"r²SCAN+rVV10": -0.15}}, {"quantity": "largest rise", "definition": "Each method's own largest rise from one state to a later one, between the reactants and the products, among the states that it calculated. In r²SCAN+rVV10 it's from the adsorbed complex to the products apart.", "eV": {"r²SCAN+rVV10": 2.37, "CCSD(T) on a cluster": 2.37, "HSE06-D3(BJ)": 2.31, "rev-vdW-DF2": 2.21, "RPBE": 3.05, "ωB97M-V on a cluster": 2.33}, "agreement": "The slab's 3 methods with dispersion span 0.16 eV, or 7% of r²SCAN+rVV10's value.", "zero_point_term_to_add_eV": {"r²SCAN+rVV10": 0.04}}, {"quantity": "adsorption energy", "definition": "The energy of the adsorbed complex less that of the reactants apart. It's negative where the gas binds, before it reacts. Only places near the reacting sites were searched.", "eV": {"r²SCAN+rVV10": -0.61, "CCSD(T) on a cluster": -0.5, "HSE06-D3(BJ)": -0.59, "rev-vdW-DF2": -0.56, "RPBE": -0.1, "ωB97M-V on a cluster": -0.53}, "agreement": "The slab's 3 methods with dispersion agree on the sign, and span 0.05 eV, or 8% of r²SCAN+rVV10's value. RPBE, without dispersion, has the same sign as r²SCAN+rVV10.", "zero_point_term_to_add_eV": {"r²SCAN+rVV10": 0.12}}, {"quantity": "reaction energy", "definition": "The energy of the products apart less that of the reactants apart. It's negative where the step releases energy. The surface after was relaxed from this path's end, and may not be in its lowest form.", "eV": {"r²SCAN+rVV10": 1.76, "CCSD(T) on a cluster": 1.87, "HSE06-D3(BJ)": 1.72, "rev-vdW-DF2": 1.65, "RPBE": 2.46, "ωB97M-V on a cluster": 1.8}, "agreement": "The slab's 3 methods with dispersion agree on the sign, and span 0.11 eV, or 6% of r²SCAN+rVV10's value. RPBE, without dispersion, has the same sign as r²SCAN+rVV10.", "zero_point_term_to_add_eV": {"r²SCAN+rVV10": 0.17}}, {"quantity": "reaction energy before anything leaves", "definition": "The energy of the path's end less that of the reactants apart.", "eV": {"r²SCAN+rVV10": 1.38, "CCSD(T) on a cluster": 1.63, "HSE06-D3(BJ)": 1.49, "rev-vdW-DF2": 1.38, "RPBE": 2.95, "ωB97M-V on a cluster": 1.48}, "agreement": "The slab's 3 methods with dispersion agree on the sign, and span 0.11 eV, or 8% of r²SCAN+rVV10's value. RPBE, without dispersion, has the same sign as r²SCAN+rVV10.", "zero_point_term_to_add_eV": {"r²SCAN+rVV10": 0.3}}, {"quantity": "desorption energy of what leaves", "definition": "The energy of the products apart less that of the path's end. It includes the surface's relaxation afterwards, and no barrier to it was searched for.", "eV": {"r²SCAN+rVV10": 0.38, "CCSD(T) on a cluster": 0.24, "HSE06-D3(BJ)": 0.24, "rev-vdW-DF2": 0.27, "RPBE": -0.5, "ωB97M-V on a cluster": 0.31}, "agreement": "The slab's 3 methods with dispersion agree on the sign, and span 0.14 eV, or 37% of r²SCAN+rVV10's value. RPBE, without dispersion, has the opposite sign to r²SCAN+rVV10.", "zero_point_term_to_add_eV": {"r²SCAN+rVV10": -0.13}}], "rate_constants": {"about": "log₁₀ of rates in s⁻¹ over one saddle at one site, by harmonic transition-state theory. Each takes its method's energies, and r²SCAN+rVV10's quantum vibrations of the atoms that the zero-point terms cover, with those under 50 cm⁻¹ raised to that. The spread is that of the methods with dispersion. It isn't the whole error, since tunnelling, other paths, anharmonic motion and the other atoms' entropy are left out. None is given where a barrier is too low for the theory, or from a molecule that the method binds by under 3kT. They haven't been checked against measurements, and aren't rates of growth or etching.", "tables": [{"of": "From the adsorbed complex over saddle 2. The molecule can desorb instead, so this doesn't rank gases by how readily they react. The products lie above this saddle, so the whole step can be far slower.", "rates": [{"celsius": 25, "log10_per_second": {"r²SCAN+rVV10": -26.8, "CCSD(T) on a cluster": -29.8, "HSE06-D3(BJ)": -28.4, "rev-vdW-DF2": -25.9, "RPBE": null, "ωB97M-V on a cluster": -27.7}, "spread_in_decades": 3.9}, {"celsius": 250, "log10_per_second": {"r²SCAN+rVV10": -11.7, "CCSD(T) on a cluster": -13.4, "HSE06-D3(BJ)": -12.6, "rev-vdW-DF2": -11.2, "RPBE": null, "ωB97M-V on a cluster": -12.2}, "spread_in_decades": 2.2}, {"celsius": 600, "log10_per_second": {"r²SCAN+rVV10": -3.8, "CCSD(T) on a cluster": -4.9, "HSE06-D3(BJ)": -4.4, "rev-vdW-DF2": -3.5, "RPBE": null, "ωB97M-V on a cluster": -4.1}, "spread_in_decades": 1.4}]}, {"of": "Backwards from intermediate 2 over saddle 1. The molecule can desorb instead, so this doesn't rank gases by how readily they react.", "rates": [{"celsius": 25, "log10_per_second": {"r²SCAN+rVV10": 6.8, "CCSD(T) on a cluster": 5.2, "HSE06-D3(BJ)": 7.1, "rev-vdW-DF2": 7.4, "RPBE": 6.8, "ωB97M-V on a cluster": 5.7}, "spread_in_decades": 2.2}, {"celsius": 250, "log10_per_second": {"r²SCAN+rVV10": 9.3, "CCSD(T) on a cluster": 8.4, "HSE06-D3(BJ)": 9.5, "rev-vdW-DF2": 9.6, "RPBE": 9.3, "ωB97M-V on a cluster": 8.7}, "spread_in_decades": 1.2}, {"celsius": 600, "log10_per_second": {"r²SCAN+rVV10": 10.7, "CCSD(T) on a cluster": 10.1, "HSE06-D3(BJ)": 10.8, "rev-vdW-DF2": 10.9, "RPBE": 10.7, "ωB97M-V on a cluster": 10.3}, "spread_in_decades": 0.8}]}]}, "notes": ["Where two minima follow each other on the path, the saddle between them wasn't located. They can differ in conformation or in bonding.", "A separate search over sites and conformers found no product of this equation alone that lies more than 0.05 eV below this path's."], "states": {"about": "All of these are r²SCAN+rVV10's, unless a key names another method. An atom's number is its place in the cell, and a bonded neighbour is any atom within about 1.3 times the sum of the covalent radii, which at a saddle can be a mere contact. Energies count from the surface before the step, with any arriving gas far away. An imaginary wavenumber is from DFT's curvature along a direction that the optimiser's model gave, so its size is roughly a lower limit. Stiff vibrations are the harmonic ones above 1300 cm⁻¹, of the atoms around the reacting bonds alone. A slab's gap and edges are those of the whole thin slab at its k-points, surface states and underside included, so they aren't the material's own. Where a molecule has no bound empty level, its LUMO is a state of its box. The dipole is the whole cell's, and is positive where its positive end is on top. Bader's charges are from VASP's smooth valence density, in basins that critic2 found, and in tests lay up to 0.23 e from those of our DFT code (about 6% of Si's, and 10% of H's). ", "in_order": [{"state": "the surface before the step", "is": "a minimum", "lengths_Å": {"Si85–N99": 1.69}, "stiff_vibrations_per_cm": [3522], "bonded_neighbours_Å": {"Si85": "N99 1.69, N94 1.71, N79 1.73, Cl133 2.07", "N99": "H132 1.01, Si85 1.69, Si72 1.70"}, "bader_charges_e": {"Si85": 3.06, "N99": -2.03}, "gap_eV": {"r²SCAN+rVV10": 4.57, "HSE06-D3(BJ)": 4.97}, "band_edges_from_the_vacuum_eV": {"r²SCAN+rVV10": {"highest_filled": -6.42, "lowest_empty": -1.85}, "HSE06-D3(BJ)": {"highest_filled": -7.07, "lowest_empty": -2.1}}, "dipole_e_Å": -1.08, "angles_deg": {"Si85–N99–Si72": 129}}, {"state": "the first arriving gas", "is": "a molecule of HCl", "lengths_Å": {"Cl142–H143": 1.28}, "stiff_vibrations_per_cm": [2979], "bonded_neighbours_Å": {"Cl142": "H143 1.28", "H143": "Cl142 1.28"}, "bader_charges_e": {"Cl142": -0.3, "H143": 0.3}, "homo_lumo_gap_eV": {"r²SCAN+rVV10": 7.79, "HSE06-D3(BJ)": 8.3}}, {"state": "the second arriving gas", "is": "a molecule of H₂O", "lengths_Å": {"O144–H145": 0.96}, "stiff_vibrations_per_cm": [1629, 3778, 3882], "bonded_neighbours_Å": {"O144": "H145 0.96, H146 0.96", "H145": "O144 0.96"}, "bader_charges_e": {"O144": -1.25, "H145": 0.62}, "homo_lumo_gap_eV": {"r²SCAN+rVV10": 7.19, "HSE06-D3(BJ)": 7.95}}, {"state": "the adsorbed complex", "is": "a minimum off the path, the lowest that was found with the gas whole, which may lie at another site", "energy_eV": -0.61, "lengths_Å": {"O144–H143": 1.68, "Cl142–H143": 1.32, "O144–H145": 0.97, "H145–Cl136": 2.41, "Cl142–Cl138": 3.48}, "stiff_vibrations_per_cm": [1626, 2339, 3522, 3698, 3826], "bonded_neighbours_Å": {"Cl136": "Si88 2.09", "Cl138": "Si90 2.05", "Cl142": "H143 1.32", "H143": "Cl142 1.32", "O144": "H146 0.96, H145 0.97", "H145": "O144 0.97"}, "bader_charges_e": {"Cl136": -0.77, "Cl138": -0.76, "Cl142": -0.46, "H143": 0.42, "O144": -1.28, "H145": 0.66, "sum over the atoms from the gas": -0.01}, "gap_eV": {"r²SCAN+rVV10": 4.57, "HSE06-D3(BJ)": 4.98}, "dipole_e_Å": -1.31}, {"state": "the path's start", "is": "a minimum", "energy_eV": -0.51, "lengths_Å": {"Si85–Cl142": 7.32, "O144–H143": 1.71, "N99–H145": 4.83, "Cl142–H143": 1.32, "O144–H145": 0.96, "Si85–N99": 1.69}}, {"state": "saddle 1", "is": "a saddle", "energy_eV": 1.32, "lengths_Å": {"Si85–Cl142": 4.59, "O144–H143": 2.01, "N99–H145": 1.28, "Cl142–H143": 1.29, "O144–H145": 1.19, "Si85–N99": 1.86}, "angles_deg": {"H143–Cl142–Si85": 17, "N99–Si85–Cl142": 86, "Cl142–H143–O144": 174, "H145–O144–H143": 116, "O144–H145–N99": 131, "Si85–N99–H145": 76}, "imaginary_wavenumber_per_cm": 1051, "stiff_vibrations_per_cm": [1431, 1878, 2763, 3240, 3448], "bonded_neighbours_Å": {"Si85": "N94 1.76, N79 1.77, N99 1.86, O144 1.85, Cl133 2.21", "N99": "H132 1.02, H145 1.28, Si72 1.72, Si85 1.86", "Cl142": "H143 1.29", "H143": "Cl142 1.29", "O144": "H146 0.99, H145 1.19, Si85 1.85", "H145": "O144 1.19, N99 1.28"}, "bader_charges_e": {"Si85": 3.05, "N99": -1.9, "Cl142": -0.38, "H143": 0.36, "O144": -1.43, "H145": 0.58}, "gap_eV": {"r²SCAN+rVV10": 4.58, "HSE06-D3(BJ)": 4.98}, "dipole_e_Å": -1.49}, {"state": "intermediate 1", "is": "a minimum", "energy_eV": 0.87, "lengths_Å": {"Si85–Cl142": 4.46, "O144–H143": 2.05, "N99–H145": 1.03, "Cl142–H143": 1.29, "O144–H145": 1.85, "Si85–N99": 1.91}, "other_bonds_since_the_reactants": "Si85–O144 formed"}, {"state": "intermediate 2", "is": "a minimum", "energy_eV": 0.84, "lengths_Å": {"Si85–Cl142": 4.15, "O144–H143": 2.05, "N99–H145": 1.03, "Cl142–H143": 1.29, "O144–H145": 1.83, "Si85–N99": 1.92}, "stiff_vibrations_per_cm": [1583, 2751, 3226, 3395, 3783], "bonded_neighbours_Å": {"Si85": "O144 1.70, N79 1.78, N94 1.78, N99 1.92, Cl133 2.35", "N99": "H132 1.02, H145 1.03, Si72 1.77, Si85 1.92", "Cl142": "H143 1.29", "H143": "Cl142 1.29", "O144": "H146 0.96, Si85 1.70", "H145": "N99 1.03"}, "bader_charges_e": {"Si85": 3.05, "N99": -1.77, "Cl142": -0.36, "H143": 0.34, "O144": -1.46, "H145": 0.51}, "gap_eV": {"r²SCAN+rVV10": 4.56, "HSE06-D3(BJ)": 4.95}, "dipole_e_Å": -1.45, "other_bonds_since_the_reactants": "Si85–O144 formed"}, {"state": "saddle 2", "is": "a saddle", "energy_eV": 1.41, "lengths_Å": {"Si85–Cl142": 2.74, "O144–H143": 1.02, "N99–H145": 1.03, "Cl142–H143": 1.93, "O144–H145": 2.03, "Si85–N99": 1.9}, "angles_deg": {"H143–Cl142–Si85": 54, "N99–Si85–Cl142": 76, "Cl142–H143–O144": 134, "H145–O144–H143": 80, "O144–H145–N99": 96, "Si85–N99–H145": 102}, "stiff_vibrations_per_cm": [1428, 1576, 2774, 2863, 3239, 3398], "bonded_neighbours_Å": {"Si85": "N94 1.78, N79 1.84, N99 1.90, O144 1.87, Cl133 2.22", "N99": "H132 1.02, H145 1.03, Si72 1.78, Si85 1.90", "Cl142": "none", "H143": "O144 1.02", "O144": "H146 1.01, H143 1.02, Si85 1.87", "H145": "N99 1.03"}, "bader_charges_e": {"Si85": 3.01, "N99": -1.76, "Cl142": -0.72, "H143": 0.68, "O144": -1.45, "H145": 0.5}, "gap_eV": {"r²SCAN+rVV10": 4.04, "HSE06-D3(BJ)": 4.4}, "dipole_e_Å": -1.58}, {"state": "the path's end", "is": "a minimum", "energy_eV": 1.38, "lengths_Å": {"Si85–Cl142": 2.38, "O144–H143": 0.98, "N99–H145": 1.03, "Cl142–H143": 2.2, "O144–H145": 2.07, "Si85–N99": 1.91}, "stiff_vibrations_per_cm": [1544, 1578, 2454, 3252, 3407, 3498], "bonded_neighbours_Å": {"Si85": "N94 1.79, N99 1.91, N79 1.92, O144 1.89, Cl133 2.27, Cl142 2.38", "N99": "H132 1.02, H145 1.03, Si72 1.78, Si85 1.91", "Cl142": "Si85 2.38", "H143": "O144 0.98", "O144": "H143 0.98, H146 1.04, Si85 1.89", "H145": "N99 1.03"}, "bader_charges_e": {"Si85": 3.0, "N99": -1.77, "Cl142": -0.74, "H143": 0.69, "O144": -1.44, "H145": 0.5}, "gap_eV": {"r²SCAN+rVV10": 4.35, "HSE06-D3(BJ)": 4.74}, "dipole_e_Å": -1.39, "other_bonds_since_the_reactants": "Si85–O144 formed"}, {"state": "the surface after the step", "is": "a minimum", "lengths_Å": {"Si85–Cl142": 2.26, "N99–H145": 1.03, "Si85–N99": 1.92}, "stiff_vibrations_per_cm": [1539, 3300, 3322], "bonded_neighbours_Å": {"Si85": "N94 1.72, N79 1.84, N99 1.92, Cl133 2.21, Cl142 2.26", "N99": "H132 1.03, H145 1.03, Si72 1.78, Si85 1.92", "Cl142": "Si85 2.26", "H145": "N99 1.03"}, "bader_charges_e": {"Si85": 2.95, "N99": -1.77, "Cl142": -0.72, "H145": 0.49}, "gap_eV": {"r²SCAN+rVV10": 4.29, "HSE06-D3(BJ)": 4.86}, "band_edges_from_the_vacuum_eV": {"r²SCAN+rVV10": {"highest_filled": -6.61, "lowest_empty": -2.32}, "HSE06-D3(BJ)": {"highest_filled": -7.24, "lowest_empty": -2.37}}, "dipole_e_Å": -1.33}, {"state": "the leaving gas", "is": "a molecule of H₂O", "lengths_Å": {"O144–H143": 0.96}, "stiff_vibrations_per_cm": [1637, 3783, 3887], "bonded_neighbours_Å": {"H143": "O144 0.96", "O144": "H143 0.96, H146 0.96"}, "bader_charges_e": {"H143": 0.63, "O144": -1.24}, "homo_lumo_gap_eV": {"r²SCAN+rVV10": 7.2, "HSE06-D3(BJ)": 7.96}}]}, "structures": {"about": "Positions in Å of the reacting groups and the atoms that hold them, with the vacuum along +z. The minima and saddles are r²SCAN+rVV10's. The slab is periodic in its plane, so two bonded atoms may be printed a cell apart.", "the path's start": "Si72 -1.16 2.41 11.56; N79 1.98 1.38 11.55; Si85 1.54 2.23 12.98; N94 2.19 3.80 13.06; N99 -0.14 2.39 12.92; H132 -0.59 2.71 13.77; Cl133 2.06 1.35 14.79; Cl142 0.29 -2.58 18.37; H143 0.21 -1.35 17.90; O144 0.02 0.24 17.29; H145 -0.92 0.44 17.27; H146 0.30 0.30 16.37", "saddle 1": "Si72 -1.19 2.46 11.52; N79 1.93 1.35 11.61; Si85 1.57 2.07 13.19; N94 2.17 3.72 13.09; N99 -0.21 2.53 12.94; H132 -0.60 3.17 13.63; Cl133 2.90 1.52 14.87; Cl142 0.23 0.40 17.25; H143 0.46 0.54 15.98; O144 0.59 0.72 13.99; H145 -0.26 1.37 13.47; H146 0.95 -0.14 13.67", "saddle 2": "Si72 -1.21 2.44 11.50; N79 1.89 1.35 11.66; Si85 1.51 2.06 13.32; N94 2.15 3.71 13.14; N99 -0.28 2.62 13.01; H132 -0.44 3.55 13.39; Cl133 3.06 1.20 14.66; Cl142 0.52 2.43 15.84; H143 0.45 0.78 14.84; O144 0.55 0.55 13.85; H145 -0.79 2.08 13.73; H146 1.15 -0.24 13.67", "the path's end": "Si72 -1.21 2.44 11.49; N79 1.88 1.36 11.69; Si85 1.49 2.08 13.43; N94 2.15 3.72 13.15; N99 -0.30 2.61 13.01; H132 -0.47 3.55 13.38; Cl133 3.12 1.08 14.64; Cl142 0.73 2.52 15.64; H143 0.44 0.51 14.78; O144 0.53 0.50 13.80; H145 -0.82 2.07 13.71; H146 1.16 -0.28 13.52"}, "notes_on_the_results": {"doubts": ["The crystal's own narrow channels run straight through the slab, to its held back. Its lowest empty level lies at its back.", "Another proposed path, which might be lower, came to nothing in DFT. It reacted in another way first.", "At the path's end what is to leave is still bonded to an overfull atom (Si85–O144). No sound way on from there was found, so a higher saddle may follow."]}, "run_times": ["search for the lowest product with the learned potential PET-MAD and D3(BJ), 3 runs (143 to 146 atoms): 520 to 611 s each on 16 vCPUs (AMD EPYC).", "search for the step's paths with the learned potential PET-MAD and D3(BJ) (146 atoms): 3,674 s on 16 vCPUs (Intel Xeon).", "starts for a second search with the learned potential PET-MAD and D3(BJ) (146 atoms): 484 s on 8 vCPUs (AMD EPYC).", "searches for saddles and their ends with a learned potential, and not DFT (146 atoms): 60 s on one shared H100.", "single points on a second search's paths with the learned potential PET-MAD and D3(BJ) (146 atoms): 557 s on 4 vCPUs (AMD EPYC).", "first guesses at the step's saddles with the learned potential PET-MAD and D3(BJ) (143 atoms): 443 s on 16 vCPUs (AMD EPYC).", "relaxations with a learned potential, and not DFT (143 atoms): 31 s on one shared H100.", "checks of the proposed structures with the learned potential PET-MAD and D3(BJ) (143 atoms): 20 s on 8 vCPUs (AMD EPYC).", "search for adsorbed complexes with the learned potential PET-MAD and D3(BJ), 2 runs (146 atoms): 577 to 632 s each on 16 vCPUs (Intel Xeon).", "single points of a molecule or a capped cluster in HSE06-D3(BJ), ωB97M-V, r²SCAN+rVV10, in a triple-zeta basis, in PySCF, 10 runs (2 to 19 atoms): 6 to 180 s each on 8 vCPUs (AMD EPYC, Intel Xeon).", "CCSD(T) of a molecule or a capped cluster in a triple-zeta basis, with MP2 in a quadruple-zeta one, in PySCF, 4 runs (2 to 14 atoms): 6 to 148 s each on 8 vCPUs (AMD EPYC, Intel Xeon).", "CCSD(T) of a molecule or a capped cluster in a triple-zeta basis, with MP2 in a quadruple-zeta one, in PySCF, 6 runs (16 to 19 atoms): 261 to 682 s each on 16 vCPUs (AMD EPYC, Intel Xeon)."]}